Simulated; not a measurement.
{"formula": "Cu2Al2TeSe3", "space_group": "C2", "property": "piezoelectric response", "method": {"name": "r²SCAN, from the Berry phases and stresses of strained cells, the Born charges and the vibrations at Γ, at 0 K", "program": "dft", "known_error": "In our tests of r²SCAN on three crystals like wurtzite, d₃₃ was 2 to 20% from the measured one, and a soft crystal's coefficients, or those whose electrons' and atoms' parts largely cancel, can be much further off."}, "notes": ["The coefficients are the independent ones of one domain, in Voigt's notation, with x along a and y in the plane of a and b. e is for a held strain, and d for a free crystal.", "The values leave out spin–orbit coupling.", "The remaining notes are on the crystal's structure and ground state.", "r²SCAN puts Cu's and Ag's filled d levels too high, so such a compound's gap is typically 0.6 to 1.1 eV too narrow, and can close."], "caution": "Some of these results are doubtful; see the notes after them.", "values": {"largest_longitudinal_e_C_per_m2": 0.03, "largest_longitudinal_d_pC_per_N": 0.4, "largest_shear_d_pC_per_N": 0.9, "size_of_hydrostatic_d_pC_per_N": 0.1, "largest_longitudinal_g_mV_m_per_N": 5.2, "largest_thickness_coupling_k2_percent": 0.0, "largest_shear_thickness_coupling_k2_percent": 0.0, "largest_clamped_film_e31f_C_per_m2": 0.05, "largest_harvesting_figure_GPa": 0.0, "e_C_per_m2": {"e14": 0.01, "e16": 0.01, "e21": 0.04, "e22": -0.01, "e23": -0.01, "e25": -0.01, "e34": -0.03, "e36": -0.01}, "d_pC_per_N": {"d14": 0.3, "d16": 0.3, "d21": 0.6, "d22": -0.3, "d23": -0.2, "d25": 0.0, "d34": -0.7, "d36": -0.2}, "elastic_constants_GPa": {"C11": 109, "C12": 54.4, "C13": 40.5, "C22": 93.0, "C23": 53.4, "C33": 104, "C44": 40.6, "C55": 27.0, "C66": 40.9, "C15": -11.2, "C25": 1.4, "C35": 11.3, "C46": 0.5}}, "structure": {"cell": {"a": 12.59, "b": 5.707, "c": 5.71, "beta": 116.33}, "sites": [["Cu", "4c", 0.1308, 0, 0.8678], ["Al", "4c", 0.1294, 0.5241, 0.3908], ["Te", "2a", 0, 0.2559, 0], ["Se", "2b", 0, 0.7636, 0.5], ["Se", "4c", 0.25, 0.2647, 0.746]], "relaxed_in": "r²SCAN", "starting_structure": "a calculated one from the Open Quantum Materials Database"}, "ground_state": {"method": "r²SCAN", "program": "dft", "energy_above_hull_meV_per_atom": 16, "magnetic_order": "none"}, "notes_on_the_results": {"notes": ["The longitudinal e is largest in size along (x, y, z) = (0.05, 0.62, 0.78), at −0.03 C/m². Of that, +0.56 comes from the electrons with the atoms held, and −0.59 from the atoms' shifts.", "A plate's most nearly longitudinal thickness vibration has a coupling k² of under 0.1%, however the plate is cut. A shear thickness vibration's k² is under 0.1% in any cut.", "In a film that its substrate holds in the plane, the transverse coefficient e₃₁,f, which is the charge on its faces for a stretch in the plane, is up to 0.05 C/m² in size, with the film's normal along b. The harvesting figure e₃₁,f²/ε is under 0.1 GPa.", "In size, the largest longitudinal d is 0.4 pC/N, along (x, y, z) = (0.00, 0.74, 0.68). The largest voltage coefficient g of a plate with electrodes on its faces, which is d over the free crystal's permittivity, both along its normal, is 5.2 mV m/N, along (x, y, z) = (0.00, 0.74, 0.68). The largest shear coefficient of any cut is 0.9 pC/N in size, with the field along (x, y, z) = (−0.55, 0.75, 0.37), and the shear in a plane that contains the field. The hydrostatic coefficient, which is the polarisation that an equal pressure on all sides gives, is 0.1 pC/N in size. For a field along the polar axis, in whichever sense gives the larger result, the least of the three principal strain coefficients is −0.3 pC/N. That is no further from zero than its error of 0.8 pC/N, so its sign isn't settled.", "No total e here reaches 0.1 C/m², and two programs' values can differ by 0.02 C/m², so e and the figures that follow from it are rough."]}, "run_times": {"this_property": ["r²SCAN DFPT Γ-point phonons, permittivity and Born charges with their ground state (8 atoms, 128 k-points, further k-points of its own for the field's response): 79 s on 16 vCPUs (AMD EPYC).", "r²SCAN single point with Berry-phase polarisation, 8 runs (8 atoms, 6×6×6 k-mesh): 56 to 92 s each on 4 vCPUs (AMD EPYC), summing to 9.4 min.", "r²SCAN single point with Berry-phase polarisation (8 atoms, 6×6×6 k-mesh): 30 s on 16 vCPUs (AMD EPYC).", "Together these used 67 vCPU-minutes."]}}